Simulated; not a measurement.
{"solid": "Ru2Si3", "about": "A crystal that was tested as a rival to conductors in their atomic layer deposition. It may be unstable, or no solid at these temperatures. It was relaxed from 2 structures of databases, of which the lowest goes on, with no shaking. No other forms were searched, so this needn't be the lowest or the usual one.", "method": "Plane-wave PAW DFT, with no Hubbard U or spin–orbit coupling. rev-vdW-DF2 made the structures, and the other functionals are single points on those. Each energy had a search for lower electronic states, and is extrapolated to no smearing. optB88-vdW is close kin to rev-vdW-DF2, so their agreement shows little, and RPBE has no dispersion, which leaves layered and molecular crystals strained or unbound. Every functional's thermal terms come from rev-vdW-DF2's harmonic phonons (by phonopy), at a fixed volume, with no electronic, magnetic or configurational entropy. Melting, sublimation and other changes of phase are ignored.", "lab_check": "Against 26 measured enthalpies of formation of silicides and aluminides, the mean absolute error was 0.032 eV an atom (5.9% of the mean size) in rev-vdW-DF2, 0.046 (8.6%) in r²SCAN+rVV10, 0.049 (9.1%) in optB88-vdW and 0.026 (4.8%) in RPBE. In rev-vdW-DF2, 226 differences between them of over 0.1 eV an atom (0.29 on average) were 15% off, and 100% had the right sign. So rev-vdW-DF2 met our pass mark (0.07 eV an atom and 15%, with differences under 50% off and 85% right in sign). Other solids weren't checked.", "formation_in_eV_an_atom": {"from": "solid Ru and solid Si", "static_energy": {"rev-vdW-DF2": -0.579, "r²SCAN+rVV10": -0.628, "optB88-vdW": -0.506, "RPBE": -0.596}, "agreement_on_that": "The methods agree on the sign, and range over 0.12 eV an atom, or 21% of their mean.", "enthalpy_at_298_K": {"rev-vdW-DF2": -0.58, "r²SCAN+rVV10": -0.629, "optB88-vdW": -0.506, "RPBE": -0.596}, "free_energy_at_200_°C": {"rev-vdW-DF2": -0.58, "r²SCAN+rVV10": -0.629, "optB88-vdW": -0.506, "RPBE": -0.596}, "free_energy_at_300_°C": {"rev-vdW-DF2": -0.58, "r²SCAN+rVV10": -0.628, "optB88-vdW": -0.506, "RPBE": -0.596}, "free_energy_at_400_°C": {"rev-vdW-DF2": -0.579, "r²SCAN+rVV10": -0.628, "optB88-vdW": -0.506, "RPBE": -0.596}}, "in_rev-vdW-DF2": {"space_group": "Pbcn (60)", "volume_in_Å³_an_atom": 13.89, "shortest_distances_in_Å": {"Ru–Ru": 2.874, "Ru–Si": 2.33, "Si–Si": 2.652}, "structure": {"cell": {"a_Å": 11.118, "b_Å": 8.988, "c_Å": 5.561, "alpha": 90.0, "beta": 90.0, "gamma": 90.0}, "fractional_positions": "Si 0.8690 0.6060 0.6038; Si 0.6310 0.8940 0.1038; Si 0.1310 0.6060 0.8962; Si 0.3690 0.8940 0.3962; Si 0.1310 0.3940 0.3962; Si 0.3690 0.1060 0.8962; Si 0.8690 0.3940 0.1038; Si 0.6310 0.1060 0.6038; Si 0.6797 0.5636 0.9119; Si 0.8203 0.9364 0.4119; Si 0.3203 0.5636 0.5881; Si 0.1797 0.9364 0.0881; Si 0.3203 0.4364 0.0881; Si 0.1797 0.0636 0.5881; Si 0.6797 0.4364 0.4119; Si 0.8203 0.0636 0.9119; Si 0.9265 0.2079 0.5543; Si 0.5735 0.2921 0.0543; Si 0.0735 0.2079 0.9457; Si 0.4265 0.2921 0.4457; Si 0.0735 0.7921 0.4457; Si 0.4265 0.7079 0.9457; Si 0.9265 0.7921 0.0543; Si 0.5735 0.7079 0.5543; Ru 0.0000 0.4250 0.7500; Ru 0.5000 0.0750 0.2500; Ru 0.0000 0.5750 0.2500; Ru 0.5000 0.9250 0.7500; Ru 0.0000 0.9594 0.7500; Ru 0.5000 0.5406 0.2500; Ru 0.0000 0.0406 0.2500; Ru 0.5000 0.4594 0.7500; Ru 0.7542 0.8127 0.7626; Ru 0.7458 0.6873 0.2626; Ru 0.2458 0.8127 0.7374; Ru 0.2542 0.6873 0.2374; Ru 0.2458 0.1873 0.2374; Ru 0.2542 0.3127 0.7374; Ru 0.7542 0.1873 0.2626; Ru 0.7458 0.3127 0.7626"}, "other_forms": [{"space_group": "P-4c2 (116)", "higher_by_eV_an_atom": 0.02}], "phonons": {"atoms_in_the_supercell": 80, "highest_in_cm⁻¹_with_no_LO–TO_splitting": 500, "zero_point_energy_in_eV_an_atom": 0.05, "entropy_at_298_K_in_J/K_a_mole_of_formula_units": 114.4}}, "Kohn–Sham_gap_in_eV_on_the_k-mesh,_which_can_miss_the_band_edges_or_a_crossing": {"rev-vdW-DF2": 0.53, "r²SCAN+rVV10": 0.64, "optB88-vdW": 0.54, "RPBE": 0.53}, "run_times": ["rev-vdW-DF2 relaxation of a crystal, 2 runs (20 to 40 atoms): 10 to 27 s each on 16 vCPUs (AMD EPYC).", "rev-vdW-DF2 single point, with a search for lower electronic states, 2 runs (20 to 40 atoms): 24 to 60 s each on 16 vCPUs (AMD EPYC).", "r²SCAN+rVV10 single point, with a search for lower electronic states (40 atoms): 130 s on 16 vCPUs (AMD EPYC).", "optB88-vdW single point, with a search for lower electronic states (40 atoms): 58 s on 16 vCPUs (AMD EPYC).", "RPBE single point, with a search for lower electronic states (40 atoms): 41 s on 16 vCPUs (AMD EPYC).", "rev-vdW-DF2 forces for phonopy's finite displacements, in the DFT code (80 atoms): 392 s on 16 vCPUs (AMD EPYC)."]}